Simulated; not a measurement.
{"formula": "Na4FeH6", "space_group": "P4/mnc", "property": "relaxed structure and formation energy", "method": {"name": "r²SCAN", "program": "dft", "known_error": "On compounds other than oxides and halides in our tests, it missed measured formation enthalpies by 0.06 eV per atom and volumes by 1.6% on average. Its competing phases and elements may have used any of our builds. Put on one zero, their energies agreed within 0.13 meV per atom in nine of ten, but about one magnetic run in fifty ended in another state."}, "notes": ["A learned potential took the relaxation's first steps, and DFT finished it. No distortion of lower symmetry was looked for, except any that an order of spins or orbitals brings, so the crystal may be unstable against one.", "The hull is built from a list of measured and predicted phases of these elements, in the same method. Most of those were relaxed by a learned potential and then loosely by DFT, which in a few left the potential's cell as it was.", "In our tests the cohesive energies of 22 transition metals missed by 0.4 eV per atom on average, and a compound carries its elements' errors in proportion.", "The formation energy leaves out zero-point energy, which matters with so much hydrogen.", "A label such as H1 counts that element's sites, in the structure's order.", "The formation energy is relative to bcc Na, ferromagnetic bcc Fe and H₂ molecules.", "The gap in r²SCAN is typically 20 to 30% too narrow, by our tests.", "r²SCAN puts the magnetic metals Cr, Fe and Co too low in energy beside many of their compounds, so this crystal's energy above the hull may be too high."], "values": {"formation_energy_eV_per_atom": -0.215, "energy_above_hull_meV_per_atom": 27, "cohesive_energy_eV_per_atom": 2.3, "band_gap_eV": 1.68, "gap_is_direct": false, "least_direct_gap_eV": 1.7, "density_g_per_cm3": 1.88, "volume_Å3_per_atom": 12.32, "magnetic_order": "none", "dimensions_of_bonding": 3, "is_polar": false, "nearest_neighbours_Å": {"Fe–H": 1.63, "Na–H": 2.32}, "neighbours": {"Na": "6 H (2 at 2.32 and 4 at 2.33 Å)", "Fe": "6 H (2 at 1.63 and 4 at 1.65 Å) [FeH₆ octahedron]", "H1": "1 Fe at 1.63 Å and 4 Na at 2.32 Å", "H2": "1 Fe at 1.65 Å and 4 Na at 2.33 Å"}, "shortest_distances_of_other_pairs_Å": {"Na–Fe": 2.85, "Na–Na": 3.28}, "lowest_mixture_of_other_formulas": [{"formula": "Na3FeH7", "space_group": "P4_2/mnm", "share_of_atoms": 0.5, "formation_energy_eV_per_atom": -0.223, "structure_is_from": "OQMD"}, {"formula": "NaH", "space_group": "Fm-3m", "share_of_atoms": 0.455, "formation_energy_eV_per_atom": -0.288, "structure_is_from": "the Materials Project"}, {"formula": "Fe", "share_of_atoms": 0.045}], "energy_above_that_mixture_meV_per_atom": 27}, "structure": {"cell": {"a": 6.403, "c": 6.613}, "sites": [["Na", "8g", 0.1943, 0.6943, 0.25], ["Fe", "2a", 0, 0, 0], ["H", "4e", 0, 0, 0.2471], ["H", "8h", 0.0556, 0.2516, 0]], "relaxed_in": "r²SCAN", "before_relaxation": {"source": "a calculated one from the Alexandria database", "space_group": "P4/mnc", "cell": {"a": 6.423, "c": 6.638}, "sites": [["Na", "8g", 0.194, 0.694, 0.25], ["Fe", "2a", 0, 0, 0], ["H", "4e", 0, 0, 0.246], ["H", "8h", 0.0552, 0.2502, 0]]}}, "notes_on_the_results": {"notes": ["Through its 6 H, Na shares faces with 2 Fe, edges with 6 Na, and corners with 6 Na (Na–H–Na 179°). Through its 6 H, Fe shares faces with 8 Na.", "Another structure of this formula, one built by analogy with a form of Na₄RuH₆, in space group R-3c, lies 17 meV per atom below the crystal. That structure has a formation energy of −0.232 eV per atom and 11.3 Å³ per atom, and is listed with 22 atoms in its primitive cell. On its own mesh of k-points, that structure's gap is 1.8 eV in r²SCAN.", "No moments survive from a start with parallel spins.", "The band gap is indirect, from M to Γ. The least direct gap lies at Γ."]}, "run_times": {"relaxation_and_ground_state": ["The learned potential PET-OMat, first guess at the structure, which DFT may not use (22 atoms): 11 s on 4 vCPUs (Intel Xeon).", "r²SCAN single point, 2 runs (22 atoms): 16 s (36 k-points, spin-polarised) and 16 s (128 k-points) on 4 vCPUs (Intel Xeon).", "r²SCAN relaxation (22 atoms, 36 k-points, 6 steps): 14 s on 4 vCPUs (Intel Xeon).", "r²SCAN single point with band energies (22 atoms, 36 k-points, bands at 46 k-points): 7 s on 16 vCPUs (Intel Xeon).", "r²SCAN single point with band energies (22 atoms, 36 k-points, bands at 20 k-points): 10 s on 4 vCPUs (Intel Xeon).", "Together these used 6.3 vCPU-minutes."]}}